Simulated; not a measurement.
{"formula": "AgV4S8", "space_group": "Pm", "property": "Bader charges", "method": {"name": "r²SCAN+rVV10, with Bader's analysis of the density", "program": "our DFT code", "known_error": "In our tests on over 100 crystals, our DFT code's and VASP's mean charges of an element differed by 0.01 e in the median, and by about 0.3 e at most, in perchlorates, where our DFT code's match a calculation with all the electrons."}, "notes": ["Sites are numbered by element in the order of the structure's list, and are given only where an element's atoms differ by 0.05 e or more.", "A Bader charge is not an oxidation state: in a salt it's usually smaller, and in an alloy it also counts how the atoms share the space.", "Our own script averages the atoms' charges, and gives any maximum of the density on a bond between two like atoms of a non-metal or metalloid to those atoms.", "Electrons between the atoms, as in an electride, count as an atom's unless the density has a maximum there.", "The remaining notes are on the crystal's structure and ground state.", "Without a U, r²SCAN+rVV10 can turn an insulating sulfide or selenide with moments into a metal, as r²SCAN did GaV₄S₈ in our tests, though most such metals had no gap in HSE06 either.", "r²SCAN+rVV10 can give a metal moments that are too large, or that the real one lacks, and can choose the wrong order."], "values": {"mean_charges_e": {"Ag": 0.47, "V": 1.49, "S": -0.81}, "charges_of_unlike_sites_e": {"S1": -0.86, "S2": -0.77, "S3": -0.76, "S4": -0.81, "S5": -0.78, "S6": -0.83, "S7": -0.87, "S8": -0.76}, "mean_basin_volumes_Å3": {"Ag": 21.7, "V": 8.9, "S": 21.7}}, "structure": {"cell": {"a": 5.556, "b": 3.195, "c": 13.135, "beta": 97.98}, "sites": [["Ag", "1a", 0, 0, 0], ["V", "1a", 0.0786, 0, 0.2584], ["V", "1a", 0.228, 0, 0.7065], ["V", "1b", 0.5659, 0.5, 0.2573], ["V", "1b", 0.7135, 0.5, 0.7061], ["S", "1a", 0.372, 0, 0.1425], ["S", "1a", 0.4447, 0, 0.3697], ["S", "1a", 0.8512, 0, 0.597], ["S", "1a", 0.9239, 0, 0.8168], ["S", "1b", 0.3481, 0.5, 0.5938], ["S", "1b", 0.4239, 0.5, 0.8217], ["S", "1b", 0.8667, 0.5, 0.1452], ["S", "1b", 0.9418, 0.5, 0.3677]], "relaxed_in": "r²SCAN+rVV10", "starting_structure": "a guess, made by putting other elements into another crystal's structure, and relaxing or resizing it with learned potentials"}, "ground_state": {"method": "r²SCAN+rVV10", "program": "our DFT code", "energy_above_hull_meV_per_atom": 21, "magnetic_order": "antiferromagnetic"}, "notes_on_the_results": {"notes": ["The remaining notes are on the crystal's structure and ground state.", "Another structure of this formula, one from Alexandria in space group C2/m, lies 9 meV per atom below the crystal."]}, "run_times": {"this_property": ["Our DFT code, r²SCAN+rVV10 single point with Bader charges (26 atoms, 216 k-points, spin-polarised): 2.6 min on 16 vCPUs (AMD EPYC)."]}}